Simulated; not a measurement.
{"formula": "Hg2OI", "space_group": "C2/c", "property": "spin–orbit splittings at the band edges", "method": {"name": "r²SCAN with spin–orbit coupling", "program": "dft", "known_error": "In our tests on 11 semiconductors with no atom heavier than tellurium, r²SCAN's split-off energies were typically 5% under the measured ones (in Carrier and Wei, arXiv:cond-mat/0403409), while its gaps are usually too narrow, and its spin splittings have had only one test against measurement (Sakano et al., arXiv:1205.3005)."}, "notes": ["The bands, and so the gap, were made self-consistent with spin–orbit coupling, with no atom moved.", "The crystal has an inversion, which with time reversal keeps every level twofold, so no band's spins are split.", "Coordinates of k are in the reciprocal axes of the conventional cell.", "The remaining notes are on the crystal's structure and ground state.", "The gap in r²SCAN+rVV10 is typically 20 to 30% too narrow, by our tests."], "structure": {"cell": {"a": 17.798, "b": 6.985, "c": 6.619, "beta": 101.97}, "sites": [["Hg", "8f", 0.0735, 0.161, 0.2772], ["Hg", "8f", 0.2477, 0.0978, 0.7251], ["O", "8f", 0.1966, 0.1453, 0.3359], ["I", "8f", 0.1115, 0.3293, 0.8157]], "relaxed_in": "r²SCAN+rVV10", "starting_structure": "a measured one from the Crystallography Open Database"}, "values": {"r²SCAN_gap_without_the_coupling_eV": 1.13, "r²SCAN_gap_with_the_coupling_eV": 1.07, "valence_top_at": "near k = (0.68, 0.32, −0.04)", "conduction_bottom_at": "near k = (0.96, 0, 0)", "valence_spin_splitting_meV": 0, "valence_spin_splitting_coefficient_α_eV_Å": 0, "conduction_spin_splitting_meV": 0, "conduction_spin_splitting_coefficient_α_eV_Å": 0}, "ground_state": {"method": "r²SCAN+rVV10", "program": "dft", "energy_above_hull_meV_per_atom": 0, "magnetic_order": "none"}, "notes_on_the_results": {"notes": ["Without the coupling, neither edge is a threefold level that lies clear of the other bands, so no split-off energy is given.", "The remaining notes are on the crystal's structure and ground state.", "An estimate puts this formula's other structure higher. It rests on a stored DFT result in the DFT code's r²SCAN+D4, shifted by a fit to the scale of the DFT code's r²SCAN+rVV10. Only the shift depends on a structure that a learned potential relaxed."]}, "run_times": {"this_property": ["r²SCAN single point (16 atoms, 24 k-points): 11 s on 4 vCPUs (AMD EPYC).", "r²SCAN single point (16 atoms, 120 k-points): 15 s on 16 vCPUs (AMD EPYC).", "r²SCAN single point with band energies (16 atoms, 24 k-points, bands at 54 k-points): 12 s on 16 vCPUs (AMD EPYC).", "r²SCAN single point with band energies (16 atoms, 24 k-points, bands at 20 k-points): 21 s on 4 vCPUs (AMD EPYC).", "r²SCAN+SOC single point with band energies (16 atoms, 24 k-points, with a search for the band edges over many further k-points): 31 s on 16 vCPUs (AMD EPYC).", "Together these used 18 vCPU-minutes."]}}